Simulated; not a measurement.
{"material": "amorphous Si₇₄C₂₆ at 2.414 g/cm³", "nominal_atomic_percent": {"C": 26.0, "Si": 74.0}, "how_its_cells_were_made": "Learned potentials (NEPs) cooled 6 melts of about 100 atoms (starting temperature 2900 to 3700 K) at 6.6 to 28 K/ps, at the stated density. Of several coolings of each, the amorphous one of lowest energy was annealed by the learned potential PET-MAD. The amorphous ones were 6 from the NEP fitted to PBEsol. VASP, in r²SCAN+rVV10 without spin, then relaxed each glass's atoms at 0 K. Springs hindered gas molecules from forming while it was hot. The density is an input. So fast a quench leaves far more dangling bonds than a real film has, and the composition may really crystallise or unmix.", "cell": "Number 2 of 6. One cell's values scatter about the glass's.", "atoms_in_the_cell": {"C": 26, "Si": 74}, "structure": {"method": "A learned potential's quench, last relaxed in r²SCAN+rVV10 by our DFT code.", "cubic_cell_side_angstrom": 11.803, "positions_angstrom": {"C": [[2.49, 3.47, 9.5], [2.26, 8.27, 0.62], [7.83, 9.64, 10.39], [7.55, 1.61, 1.92], [2.32, 2.69, 0.78], [4.7, 9.87, 11.76], [2.93, 1.4, 3.57], [5.04, 0.63, 1.72], [6.74, 0.2, 11.11], [3.99, 0.8, 10.61], [5.65, 3.09, 11.75], [4.4, 7.58, 9.98], [3.67, 7.84, 7.35], [9.92, 0.45, 1.85], [5.1, 7.05, 1.3], [4.79, 3.88, 2.47], [3.57, 5.39, 11.65], [5.33, 10.27, 8.73], [3.51, 0.59, 7.57], [7.04, 9.97, 1.72], [6.35, 2.08, 8.7], [1.07, 1.13, 10.09], [6.95, 7.59, 8.02], [6.99, 5.98, 10.82], [2.49, 10.03, 9.45], [2.17, 11.3, 1.09]], "Si": [[3.93, 11.56, 0.4], [11.19, 8.73, 4.84], [2.69, 3.6, 6.13], [2.22, 5.15, 10.33], [5.74, 5.68, 2.56], [3.81, 3.13, 4.02], [9.76, 5.45, 3.47], [9.73, 0.7, 7.04], [8.44, 11.5, 10.44], [9.6, 5.47, 8.12], [8.32, 8.8, 8.76], [8.46, 10.47, 6.97], [7.51, 7.3, 6.11], [0.61, 10.42, 3.72], [10.77, 3.86, 9.48], [10.61, 3.35, 2.78], [6.71, 0.03, 1.16], [9.99, 11.07, 0.45], [2.39, 9.22, 7.68], [7.99, 5.38, 1.86], [0.9, 11.14, 9.79], [8.33, 9.25, 0.43], [7.23, 4.22, 11.59], [3.74, 7.31, 5.47], [6.09, 3.93, 8.13], [1.73, 1.28, 7.01], [5.32, 10.57, 4.78], [4.66, 0.63, 3.53], [8.37, 6.9, 0.14], [0.05, 8.92, 7.17], [10.16, 1.62, 4.64], [0.88, 2.49, 8.92], [6.1, 10.35, 10.47], [8.79, 9.08, 5.11], [3.38, 6.51, 8.74], [5.74, 6.26, 4.91], [9.02, 2.84, 10.7], [9.24, 2.11, 1.22], [8.23, 1.47, 8.87], [0.46, 10.61, 0.18], [0.83, 3.9, 1.36], [8.83, 5.32, 5.81], [5.29, 1.28, 7.25], [1.92, 0.37, 4.81], [0.32, 8.32, 0.74], [3.73, 4.19, 8.19], [6.67, 4.25, 5.82], [10.68, 7.08, 11.07], [2.25, 9.69, 2.14], [5.87, 2.4, 1.7], [5.69, 2.23, 5.13], [2.5, 1.98, 10.75], [5.39, 8.93, 1.54], [5.68, 1.64, 10.51], [0.05, 5.06, 11.19], [1.62, 5.73, 2.74], [3.27, 11.0, 6.3], [1.91, 1.19, 1.97], [2.36, 5.47, 4.92], [3.3, 8.93, 10.87], [11.71, 11.27, 7.66], [11.49, 7.17, 2.96], [10.41, 7.64, 8.72], [4.05, 9.02, 3.6], [3.96, 3.79, 0.74], [11.47, 0.55, 2.9], [3.76, 11.39, 9.13], [6.18, 10.95, 7.17], [7.5, 10.33, 3.56], [8.56, 0.64, 3.21], [5.17, 6.47, 11.28], [3.17, 6.72, 1.18], [7.3, 5.88, 8.94], [5.2, 8.37, 8.45]]}}, "density": {"method": "It's an input.", "g_per_cm3": 2.41}, "pressure": {"method": "The static pressure at that density, in r²SCAN+rVV10 by our DFT code.", "known_error": "It was within 1.5 GPa of VASP's in 19 films. It depends on the quench, and isn't a prediction of a deposited film's stress.", "gpa": -5.9}, "thermal_conductivity": {"method": "Calculated by the harmonic theory of Allen and Feldman, in r²SCAN+rVV10 without spin, by our plane-wave PAW DFT code. That relaxed the cell's atoms again at its volume, to 0.003 eV/Å, and found its force constants by perturbation theory, at 500 eV and the k-point (¼, ¼, ¼). They were interpolated to 4×4×4 wavevectors, with the long-ranged forces of the Born charges. A mode's diffusivity sums its couplings to the others by the heat flux, and we gave that sum's delta function a Gaussian's standard deviation of 1.3 meV, which is four spacings of the lower half of the modes. The modes have Bose–Einstein statistics, and the structure is frozen at every temperature. Anharmonicity, the long free paths of sound waves, any electrons' heat and a film's interfaces are left out.", "known_error": "It failed its check, and can read far too low. For 17 films of silicon nitride, silicon and carbon at room temperature, it gave a median 0.7 of the measured value, and 0.4 to 1.0 for eight in ten. It told them apart no better than one constant does. Hydrogenated silicon came out at a third of the measured value, and a bulk diamond-like carbon at under a tenth. Three carbon films read 0.8 to 1.5 at room temperature, and 0.4 to 0.9 at 100 K.", "cautions": ["Some of these results are doubtful; see the notes after them."], "at_300_k_w_per_m_k": 0.826, "along_x_y_and_z_at_300_k_w_per_m_k": [0.739, 0.879, 0.861], "by_temperature_w_per_m_k": {"100 K": 0.426, "150 K": 0.605, "200 K": 0.715, "250 K": 0.783, "300 K": 0.826, "400 K": 0.876, "500 K": 0.902, "600 K": 0.917}, "notes_on_the_results": {"cautions": ["In this cell, halving or doubling the Gaussian changes the value at 100 K by 17%."]}}, "dielectric_response": {"method": "Perturbation theory in r²SCAN+rVV10 by our DFT code, on a shifted 2×2×2 mesh, with the ions' part from the harmonic modes at Γ. One soft mode can dominate that part in a cell.", "known_error": "These weren't checked against measurements, and defect levels in a quenched cell's gap can inflate them. In 16 cells the electronic constant was a median 7% above that of a method in VASP, and the static one 11%.", "electronic_dielectric_constant": 15.0, "static_dielectric_constant": 18.3, "mean_born_charges_e": {"C": -3.13, "Si": 1.1}}, "run_times": ["r²SCAN+rVV10 relaxation, perturbation theory with a field and Allen–Feldman sums in our DFT code (100 atoms): 746 s on 16 vCPUs (AMD EPYC)."]}